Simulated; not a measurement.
{"formula": "TiRh", "space_group": "P4/mmm", "property": "relaxed structure and ground state", "method": {"name": "HSEsol", "program": "dft", "in_general": "The crystal is relaxed with density functional theory in a plane-wave PAW code, using HSEsol, a hybrid of PBEsol with a quarter of exact exchange at short range, with spin. DFT starts from a learned potential's guess (PET-MAD or PET-OMat) where that lies near the starting structure, and from the starting structure too where the guess goes far. A few collinear magnetic orders are tried wherever a moment survives, and the relaxation keeps the starting symmetry unless such an order lowers it. All this is at 0 K, for perfectly ordered crystals, without zero-point energy, spin–orbit coupling, a Hubbard U or long-range dispersion forces. Here r²SCAN relaxes each crystal first and searches its magnetic orders. HSEsol then relaxes it again on a coarser k-mesh, and its energy is corrected to the usual mesh by the change that r²SCAN shows between the two. In HSE06, where we tested it, that leaves an error of about 2 meV per atom in an insulator, and up to 20 in a metal. Where both functionals give a crystal no moments and a gap of over 0.15 eV, and r²SCAN shows that the coarser mesh displaces its structure, that is corrected in the same way.", "caveats": ["In a magnetic alloy or element, HSEsol has several states of the d orbitals, and one of lower symmetry may lie below this one. In our tests in HSE06 one did in four of eight such metals, by 0.04 to 0.21 eV per atom.", "HSEsol keeps HSE06's screening length, which HSE06's authors chose partly by its agreement with 13 solids' measured band gaps."]}, "notes": ["In a magnetic alloy or element, HSEsol has several states of the d orbitals, and one of lower symmetry may lie below this one. In our tests in HSE06 one did in four of eight such metals, by 0.04 to 0.21 eV per atom.", "HSEsol began from r²SCAN's result, and ran on a coarser k-mesh. Its energy is corrected to the usual mesh by the change that r²SCAN shows between the two, which in a metal leaves it uncertain by 5 to 20 meV per atom."], "values": {"volume_Å3_per_atom": 14.25, "density_g_per_cm3": 8.79, "formation_energy_eV_per_atom": -0.901, "band_gap_eV": 0.0, "magnetic_order": "antiferromagnetic", "net_spin_moment_μB_per_formula_unit": 0.0, "largest_atomic_spin_moment_μB": 0.43}, "structure": {"cell": {"a": 2.904, "c": 3.379}, "sites": [["Ti", "1a", 0, 0, 0], ["Rh", "1d", 0.5, 0.5, 0.5]], "relaxed_in": "HSEsol", "starting_structure": "a calculated one from the Materials Project", "before_relaxation": {"space_group": "P4/mmm", "cell": {"a": 2.941, "c": 3.411}, "sites": [["Ti", "1a", 0, 0, 0], ["Rh", "1d", 0.5, 0.5, 0.5]]}}, "notes_on_the_results": {"notes": ["Relaxed TiRh: space group P4/mmm, 2 atoms in the primitive cell, 14.25 Å³ per atom, 8.79 g/cm³", "Neighbours: Ti has 8 Rh at 2.66 Å and 6 Ti (4 at 2.90 and 2 at 3.38 Å). Rh has 8 Ti at 2.66 Å and 4 Rh at 2.90 Å [cuboctahedron].", "Formation energy: −0.901 eV per atom, from ω-Ti (space group P6/mmm, ferrimagnetic in the lowest state that our search found in HSEsol, unlike the real metal; HSEsol puts this form 27 meV per atom lower than hcp Ti) and fcc Rh (space group Fm-3m).", "Magnetism: undecided, since the lowest states are too close to rank with confidence. The results here are for one of them, which is antiferromagnetic, with no net moment. That doubt is from r²SCAN's search. Spins are parallel out to 2.90 Å, and opposed in all of the Ti–Ti pairs at 3.38 Å and in none at 4.11 Å. The spins form alternating (001) layers, 3.4 Å apart. The moments within atomic spheres, whose radii are about 0.4 of each atom's shortest bond and so grow with it, are Ti ±0.43 μB. This order is the lowest that a search in r²SCAN found from seven collinear starts. In r²SCAN itself, the best order with opposed spins lies 2.3 meV per Ti below parallel spins.", "r²SCAN had relaxed the crystal to 14.72 Å³ per atom.", "Band gap (HSEsol): none, so it is a metal."]}, "run_times": {"this_calculation": ["r²SCAN single point, 16 runs: from 3 s (2 atoms, 288 k-points, spin-polarised) to 26 s (4 atoms, 3,584 k-points, spin-polarised) on 4 vCPUs, summing to 2.5 min.", "r²SCAN relaxation, 3 runs (5 steps): from 8 s (2 atoms, 2,880 k-points) to 33 s (4 atoms, 3,388 k-points, spin-polarised) on 4 vCPUs, summing to 54 s.", "r²SCAN relaxation, 2 runs (2 atoms, 6,776 k-points, spin-polarised, 4 steps): 9 to 13 s each on 16 vCPUs (Intel Xeon).", "HSEsol single point, 2 runs: 63 s (2 atoms, 2,028 k-points) and 5.0 min (4 atoms, 1,014 k-points, spin-polarised) on 16 vCPUs (AMD EPYC).", "HSEsol relaxation, 2 runs (5 steps): 12 min (4 atoms, 1,014 k-points, spin-polarised) and 14 min (2 atoms, 2,028 k-points) on 16 vCPUs.", "Together these used 8.8 vCPU-hours."]}}